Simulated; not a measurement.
{"formula": "BaCoGa", "space_group": "P4/nmm", "property": "magnetic ground state among collinear orders", "method": {"name": "r²SCAN+rVV10", "program": "dft", "known_error": "On metals of V to Ni other than oxides and halides in our tests, it told rightly whether a magnet has a net moment or is an antiferromagnet in 82 of 96, made strong magnets' net moments 14% too large on average, and gave moments to 13 of 22 that have no magnetic order. Its competing phases and elements may have used any of our builds. Put on one zero, their energies agreed within 0.13 meV per atom in nine of ten, but about one magnetic run in fifty ended in another state."}, "notes": ["The moments are spins alone, and a site's is that within a sphere whose radius is about 0.4 of its atom's shortest bond.", "The polarisation is averaged over about 0.1 eV.", "Moments that are too large can reverse the polarisation's sign, as they do in iron.", "r²SCAN puts the magnetic metals Cr, Fe and Co too low in energy beside many of their compounds, so one that has been made can seem unstable, most of all where that element is among its competing phases.", "In our tests, without rVV10, r²SCAN made most magnetic metals' net moments too large, a few by over half. A weak moment can be several times too large, and even a large one may not be real."], "caution": "Some of these results are doubtful; see the notes after them.", "values": {"magnetic_order": "ferrimagnetic", "kind_of_order_is_decided_in_this_method": true, "net_moment_μB_per_formula_unit": 0.41, "magnetisation_T": 0.056, "site_moments_μB": {"Ba": 0.07, "Co": [1.45, -1.45]}, "spin_polarisation_at_fermi_level_percent": 39, "list_of_orders": [{"order": "the ground state's order (spins opposed in all of the Co–Co pairs at 3.08 Å, none at 4.36 Å and none at 9.22 Å)", "energy_meV_per_magnetic_atom": -69}, {"order": "spins opposed in all of the Co–Co pairs at 3.08 Å, none at 4.36 Å and half at 9.22 Å", "energy_meV_per_magnetic_atom": -48}, {"order": "spins opposed in all of the Co–Co pairs at 3.08 Å, none at 4.36 Å and all at 9.22 Å", "energy_meV_per_magnetic_atom": -45}, {"order": "spins opposed in half of the Co–Co pairs at 3.08 Å, all at 4.36 Å and none at 9.22 Å", "energy_meV_per_magnetic_atom": -26}, {"order": "parallel spins", "energy_meV_per_magnetic_atom": 0}]}, "structure": {"origin_choice": 2, "cell": {"a": 4.322, "c": 9.204}, "sites": [["Ba", "2c", 0.25, 0.25, 0.283], ["Co", "2a", 0.75, 0.25, 0], ["Ga", "2c", 0.25, 0.25, 0.8901]], "relaxed_in": "r²SCAN+rVV10", "starting_structure": "a calculated one from the Alexandria database"}, "ground_state": {"method": "r²SCAN+rVV10", "program": "dft", "energy_above_hull_meV_per_atom": 197}, "notes_on_the_results": {"notes": ["By their coarse meshes of k-points, the list's energies can be several meV off.", "Spins are opposed in all of the Co–Co pairs at 3.06 Å and in none at 4.32 Å.", "This is the lowest state found from ten collinear starts. The list's distances and energies, per Co, are from rougher runs with fewer k-points, on the structure relaxed from parallel spins. With the two compared states relaxed and with the full k-points, this state lies 91 meV per Co below parallel spins. The list leaves out further states, from −13.0 up."]}}